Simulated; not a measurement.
{"formula": "SrPtSn2", "space_group": "Immm", "property": "relaxed structure and formation energy", "method": {"name": "r²SCAN", "program": "our DFT code", "known_error": "On alloys and other crystals with few anions or none in our tests, it missed measured formation enthalpies by 0.05 eV per atom and volumes by 1.5% on average. Its competing phases and elements may have used any of our builds. Put on one zero, their energies agreed within 0.13 meV per atom in nine of ten, but about one magnetic run in fifty ended in another state."}, "notes": ["A learned potential took the relaxation's first steps, and DFT finished it. No distortion of lower symmetry was looked for, except any that an order of spins or orbitals brings, so the crystal may be unstable against one.", "The values with spin–orbit coupling rest on a further run, with no atom moved. All the others leave it out. In our tests on six compounds, our DFT code and VASP differed by 0.01 eV per atom on average in the coupling's effect on the formation energy.", "The hull is built from a list of measured and predicted phases of these elements, in the same method. Most of those were relaxed by a learned potential and then loosely by DFT, which in a few left the potential's cell as it was.", "In our tests the cohesive energies of 22 transition metals missed by 0.4 eV per atom on average, and a compound carries its elements' errors in proportion.", "The states at the Fermi level are averaged over about 0.1 eV.", "A label such as Sr1 counts that element's sites, in the structure's order.", "The formation energy is relative to fcc Sr (ferromagnetic in r²SCAN, unlike the real metal; the moments lower that metal by about 8 meV per Sr atom), fcc Pt and grey Sn.", "r²SCAN puts grey tin, the reference for Sn, about 0.1 eV per atom too far below white tin, the metal (against the real difference in Mehl et al., arXiv:2010.07168). So a metal's formation energy can be about 0.1 eV too high for each Sn atom, as our fit to measured intermetallics also finds, with a wide scatter. That changes its energy above the hull only where elemental Sn is a competing phase."], "structure": {"cell": {"a": 4.789, "b": 9.664, "c": 17.607}, "sites": [["Sr", "4g", 0, 0.2422, 0], ["Sr", "4i", 0, 0, 0.2049], ["Pt", "8l", 0, 0.2526, 0.3499], ["Sn", "4i", 0, 0, 0.4155], ["Sn", "4j", 0.5, 0, 0.079], ["Sn", "8l", 0, 0.3436, 0.1969]], "relaxed_in": "r²SCAN", "before_relaxation": {"source": "a calculated one from the Alexandria database", "space_group": "Immm", "cell": {"a": 4.808, "b": 9.755, "c": 17.723}, "sites": [["Sr", "4g", 0, 0.2421, 0], ["Sr", "4i", 0, 0, 0.205], ["Pt", "8l", 0, 0.2541, 0.3503], ["Sn", "4i", 0, 0, 0.4152], ["Sn", "4j", 0.5, 0, 0.0792], ["Sn", "8l", 0, 0.3438, 0.1965]]}}, "values": {"formation_energy_eV_per_atom": -0.796, "energy_above_hull_meV_per_atom": 10, "cohesive_energy_eV_per_atom": 4.3, "band_gap_eV": 0.0, "states_at_fermi_level_per_eV_per_atom": 0.35, "unenhanced_sommerfeld_coefficient_mJ_per_K2_per_mol_of_atoms": 0.83, "density_g_per_cm3": 8.48, "volume_Å3_per_atom": 25.46, "magnetic_order": "none", "formation_energy_with_spin_orbit_eV_per_atom": -0.783, "band_gap_with_spin_orbit_eV": 0.0, "states_at_fermi_level_with_spin_orbit_per_eV_per_atom": 0.36, "dimensions_of_bonding": 3, "is_polar": false, "nearest_neighbours_Å": {"Pt–Sn": 2.7, "Sr–Sn": 3.26, "Sr–Pt": 3.52}, "neighbours": {"Sr1": "4 Pt at 3.57 Å and 10 Sn (2 at 3.60, 4 at 3.63 and 4 at 3.76 Å)", "Sr2": "9 Sn (2 at 3.26, 6 at 3.32 and 1 at 3.71 Å) and 6 Pt (4 at 3.52 and 2 at 3.53 Å)", "Pt": "5 Sn (4 at 2.70 and 1 at 2.83 Å) and 5 Sr (2 at 3.52, 1 at 3.53 and 2 at 3.57 Å)", "Sn1": "2 Pt at 2.70 Å (129° apart), 5 Sn (1 at 2.97 and 4 at 3.46 Å) and 5 Sr (1 at 3.71 and 4 at 3.76 Å)", "Sn2": "2 Pt at 2.70 Å, 1 Sn at 2.78 Å and 6 Sr (2 at 3.26 and 4 at 3.63 Å)", "Sn3": "3 Pt (2 at 2.70 and 1 at 2.83 Å), 5 Sn (1 at 3.02, 2 at 3.46 and 2 at 3.54 Å) and 4 Sr (3 at 3.32 and 1 at 3.60 Å)"}, "lowest_mixture_of_other_formulas": [{"formula": "Sr6Pt11Sn12", "space_group": "Ibam", "share_of_atoms": 0.659, "formation_energy_eV_per_atom": -0.857, "structure_is_from": "the Materials Project"}, {"formula": "SrSn2", "space_group": "P6_3mc", "share_of_atoms": 0.341, "formation_energy_eV_per_atom": -0.604, "structure_is_by_analogy": true}], "energy_above_that_mixture_meV_per_atom": -25}, "notes_on_the_results": {"notes": ["The crystal lies 10 meV per atom above another structure of this formula, one built by analogy with a form of SrNiSn₂, in space group Cmcm. That structure has a formation energy of −0.806 eV per atom and 26.3 Å³ per atom, and is listed with 8 atoms in its primitive cell. On its own mesh of k-points, that structure's gap is zero in r²SCAN.", "No moments survive from a start with parallel spins."]}, "run_times": {"relaxation_and_ground_state": ["The learned potential PET-MAD, first guess at the structure, which DFT may not use (16 atoms): 9 s on 4 vCPUs (AMD EPYC).", "Our DFT code, r²SCAN single point, 2 runs (16 atoms): 41 s (24 k-points, spin-polarised) and 41 s (80 k-points, light settings) on 4 vCPUs (Intel Xeon).", "Our DFT code, r²SCAN single point, 2 runs (16 atoms): 18 s (225 k-points) and 18 s (80 k-points, spin-polarised, light settings) on 16 vCPUs (Intel Xeon).", "Our DFT code, r²SCAN relaxation (16 atoms, 120 k-points, 5 steps): 30 s on 16 vCPUs (Intel Xeon).", "Our DFT code, r²SCAN single point with band energies (16 atoms, 135 k-points, bands at 116 k-points): 36 s on 16 vCPUs (Intel Xeon).", "Our DFT code, r²SCAN single point with density of states (16 atoms, 48 k-points, 384-point k-mesh for the density of states): 36 s on 16 vCPUs (Intel Xeon).", "Our DFT code, r²SCAN+SOC single point with density of states (16 atoms, 48 k-points, 384-point k-mesh for the density of states): 67 s on 16 vCPUs (Intel Xeon).", "Together these used 61 vCPU-minutes."]}}